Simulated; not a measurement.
{"material": "amorphous BaTiO₃", "nominal_atomic_percent": {"Ba": 20.0, "O": 60.0, "Ti": 20.0}, "how_its_cells_were_made": "The learned potential PET-MAD-S 1.6 cooled 6 melts of about 100 atoms (starting temperature 3800 to 4300 K) at 83 to 94 K/ps, with its pressure corrected to DFT's, to 45% of their starting temperature, and then to 300 K in a few ps. VASP, in r²SCAN+rVV10 without spin, then relaxed each glass's atoms and volume at 0 K. Springs kept the hot anions from pairing. So fast a quench leaves more disorder than a real glass has, and the composition may really crystallise or unmix.", "cell": "Number 2 of 6. One cell's values scatter about the glass's.", "atoms_in_the_cell": {"Ba": 20, "O": 60, "Ti": 20}, "structure": {"method": "A learned potential's quench, last relaxed in r²SCAN+rVV10 by our DFT code.", "cubic_cell_side_angstrom": 11.934, "positions_angstrom": {"Ba": [[0.44, 8.96, 3.39], [6.9, 6.6, 7.69], [3.67, 4.44, 5.83], [5.17, 10.73, 2.04], [6.56, 2.45, 8.44], [0.67, 2.5, 8.03], [5.81, 7.09, 1.9], [8.9, 4.03, 5.62], [11.41, 2.39, 11.62], [6.77, 2.4, 2.31], [6.62, 8.89, 5.26], [4.89, 9.32, 10.13], [2.11, 5.08, 2.06], [3.83, 1.67, 10.77], [10.17, 11.79, 5.32], [10.01, 5.52, 1.34], [0.98, 6.05, 10.25], [1.95, 0.98, 3.3], [10.97, 8.94, 8.05], [8.36, 8.28, 10.68]], "O": [[10.91, 5.56, 5.51], [4.31, 5.97, 3.8], [10.9, 1.12, 9.28], [2.28, 0.79, 8.96], [2.78, 6.67, 0.05], [10.97, 7.94, 10.7], [1.69, 6.44, 4.66], [3.81, 7.03, 8.9], [2.49, 7.68, 2.56], [8.29, 7.47, 1.14], [11.12, 0.95, 2.54], [2.91, 10.96, 10.86], [2.97, 4.26, 9.73], [9.32, 2.99, 1.41], [10.92, 3.98, 3.43], [3.11, 9.72, 8.17], [1.09, 4.57, 6.5], [5.93, 0.92, 0.39], [11.66, 11.42, 0.39], [8.24, 1.04, 10.36], [5.85, 11.83, 8.97], [11.11, 4.26, 9.39], [8.75, 1.99, 4.03], [5.27, 2.29, 6.14], [0.76, 11.11, 4.72], [4.36, 8.82, 0.62], [8.57, 0.19, 1.22], [11.52, 7.97, 5.73], [1.0, 9.07, 0.39], [9.82, 10.43, 10.08], [6.17, 11.36, 6.07], [5.61, 3.76, 10.49], [6.57, 4.72, 1.14], [8.59, 11.81, 7.72], [9.17, 8.99, 5.8], [4.24, 7.25, 6.22], [8.15, 6.48, 5.39], [4.64, 8.73, 3.74], [11.39, 2.38, 5.65], [4.91, 0.93, 3.65], [8.36, 4.16, 8.07], [10.04, 10.42, 3.11], [0.26, 4.68, 0.44], [9.96, 7.62, 3.3], [1.74, 3.41, 4.1], [7.35, 9.31, 2.86], [2.41, 8.96, 5.6], [1.36, 7.21, 7.64], [2.43, 10.76, 1.86], [9.89, 9.61, 0.75], [6.81, 9.27, 8.14], [6.91, 10.31, 11.57], [0.54, 10.24, 9.97], [1.91, 1.17, 0.49], [0.81, 10.92, 7.43], [3.17, 0.13, 5.75], [8.58, 5.04, 10.87], [5.96, 6.38, 10.62], [5.17, 4.75, 8.01], [9.4, 6.7, 8.6]], "Ti": [[9.74, 7.42, 5.15], [0.6, 6.43, 6.05], [1.92, 10.69, 6.01], [4.43, 5.24, 9.54], [6.85, 11.03, 7.79], [1.95, 10.99, 9.07], [0.2, 3.84, 4.95], [2.67, 8.24, 0.84], [8.91, 8.78, 2.22], [1.7, 11.29, 0.33], [3.5, 7.5, 4.34], [10.08, 2.43, 2.9], [3.05, 7.96, 7.47], [9.49, 5.01, 9.21], [6.77, 4.9, 11.32], [10.22, 11.4, 1.63], [7.38, 0.07, 11.72], [11.37, 9.54, 11.33], [4.91, 0.71, 5.43], [9.49, 0.12, 9.36]]}}, "density": {"method": "The volume that VASP's r²SCAN+rVV10 gave after the learned potential's quench.", "known_error": "It was 4% from the measured density (root mean square) in 45 oxide glasses and dense films.", "g_per_cm3": 4.56}, "thermal_conductivity": {"method": "Calculated by the harmonic theory of Allen and Feldman, in r²SCAN+rVV10 without spin, by our plane-wave PAW DFT code. That relaxed the cell's atoms again at its volume, to 0.003 eV/Å, and found its force constants by perturbation theory, at 500 eV and Γ. They were interpolated to 4×4×4 wavevectors, with the long-ranged forces of the Born charges. A mode's diffusivity sums its couplings to the others by the heat flux, and we gave that sum's delta function a Gaussian's standard deviation of 0.89 meV, which is four spacings of the lower half of the modes. The modes have Bose–Einstein statistics, and the structure is frozen at every temperature. Anharmonicity, the long free paths of sound waves, any electrons' heat and a film's interfaces are left out.", "known_error": "It usually reads low, and it failed its check on films. For about 55 bulk oxide glasses at room temperature, it gave a median 0.8 of the measured value, and 0.65 to 1.1 for eight in ten. About a quarter of those were measured as diffusivities, which we multiplied by our own heat capacities. For 19 oxide and nitride films the median was 0.8 too, but that range was 0.5 to 1.6, and it predicted the changes between one laboratory's films no better than assuming none. In–Zn and In–Ga–Zn oxides read 0.45 to 0.75, and no oxide of Hf or Zr could be checked. Other temperatures are nearly unchecked, and the cold values can be much lower still, as Si₃N₄'s was at 100 K.", "at_300_k_w_per_m_k": 0.498, "along_x_y_and_z_at_300_k_w_per_m_k": [0.49, 0.484, 0.52], "by_temperature_w_per_m_k": {"100 K": 0.3, "150 K": 0.378, "200 K": 0.431, "250 K": 0.47, "300 K": 0.498, "400 K": 0.535, "500 K": 0.556, "600 K": 0.569}}, "dielectric_response": {"method": "Perturbation theory in r²SCAN+rVV10 by our DFT code, on a shifted 2×2×2 mesh, with the ions' part from the harmonic modes at Γ. One soft mode can dominate that part in a cell.", "known_error": "These weren't themselves checked against measurements. In 356 oxide cells both constants were a median 2% above those of a method in VASP, whose static constant erred by about 25% against measured oxides. That one was 1.6 to 1.8 times too high for five of nine films with much La or Zr, and only 0.4 to 0.6 of the four highest measured constants, those of Nb₂O₅, SrTa₂O₆, LaLuO₃ and a bismuth borate.", "electronic_dielectric_constant": 3.66, "static_dielectric_constant": 13.0, "mean_born_charges_e": {"Ba": 2.76, "O": -2.23, "Ti": 3.92}}, "run_times": ["r²SCAN+rVV10 relaxation, perturbation theory with a field and Allen–Feldman sums in our DFT code (100 atoms): 879 s on 16 vCPUs (AMD EPYC)."]}